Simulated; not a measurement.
{"fragment": "RhCl(CO)2", "formula": "RhC2O2Cl", "covered_by": "C2H5*, 5 in the cell, or 5.0 a nm²", "face": "Rh(111)", "about": "Part of a network of reactions for the thermal atomic layer deposition of Rh on itself. The slab was cut from the crystal at rev-vdW-DF2's lattice (a = 3.811 Å), and is 6.6 Å thick, with its lowest 50% of atoms held. In rev-vdW-DF2's tests of this slab with Cl, CO and an adatom, a finer k-mesh than the energies' moved an energy of adsorption by up to 0.01 eV (0.6%), a wider cell (where the site was the same) by 0.04 eV (2.1%), and more held layers by 0.06 eV (3.0%), where the percentages are of those energies' mean size. The clean slab has no moment in rev-vdW-DF2, but r²SCAN+rVV10 has a magnetic state that is 3 meV an atom lower, which isn't used.", "method": "Plane-wave PAW DFT in our DFT code. rev-vdW-DF2 made the structures and vibrations, from starts that learned potentials proposed, and r²SCAN+rVV10, optB88-vdW and RPBE are single points on those structures. optB88-vdW is close kin to rev-vdW-DF2, so their agreement shows little. RPBE has no dispersion, so it binds large fragments too weakly, to the slab and to each other. A star marks what is adsorbed. Energies are electronic, with no zero-point energy unless they say so. PET-MAD ran with D3 dispersion. The slab is Rh64, with its lowest 32 atoms held, in a cell of 1.01 nm² by 27.5 Å, with a dipole correction. Its k-mesh is 2×2 shifted for structures and 3×3 shifted for energies, which are extrapolated from a Gaussian smearing of 0.2 eV. Each energy had a search for lower electronic states. rev-vdW-DF2's also tested for a magnet, and the other methods have spin only where it found one. In a bond or a structure the slab's atoms are marked (s) and the layer's (l), and z is from the slab's highest atom under the layer alone. Atoms count as bonded within 1.22 times the sum of their covalent radii plus 0.1 Å, and hollows of different stacking aren't told apart. Wavenumbers are with the slab held still, so by the reduced mass the stretch of a bond to one of its atoms is too low, by up to about half where that atom is much the lighter. The layer is held still too, so the stretch of a heavy atom's bond to one of its light atoms can be several times too low. The layer's copies are spectators, and whatever the equation names is added to them. Every structure has that same count, which stay whole on the slab but are arranged anew, and its energy is taken against the layer alone, as its own search arranged it, which needn't be the lowest way. What is added can squeeze the spectators into the rest of a small cell, which can cost more than on a wide face at this coverage. Only a metal atom that is added, bare or in a complex, may bond to spectators, and not if one of its ligands is their like. Any other bond to one counts as another species, and so as another step. Whether such a layer would form, or last at a process's temperature, isn't tested here.", "the_layer_alone_in_rev-vdW-DF2": {"copies_by_their_bonds": {"C to 1 Rh": 5}}, "known_errors": ["Against 9 binding energies of H, O and small molecules on Ru, Rh and Ir, derived from measurements, the mean absolute error was 0.33 eV (29% of the mean size) in rev-vdW-DF2, 0.49 (43%) in r²SCAN+rVV10, 0.33 (29%) in optB88-vdW and 0.29 (25%) in RPBE. In rev-vdW-DF2, all of them were too strong. RPBE's error is mostly that of NH₃ and two alkanes, which it binds too weakly or not at all. In rev-vdW-DF2, 7 differences between them of over 0.2 eV (0.61 on average) were 25% off, and 100% had the right sign. So rev-vdW-DF2 missed our pass mark (0.2 eV and 25%, with differences under 50% off and 85% right in sign). Trends between faces are barely tested. No measured case had a halogen, a precursor or a large ligand, or was on Mo or a compound.", "In all 26 whole reactions that were checked against tabulated enthalpies (of metal halides, carbonyls and RuO₄), all four methods put the way from the gaseous precursor to the film too far uphill, by a mean 1.6 to 1.9 eV a molecule (47% to 57% of the mean size). Their spread doesn't show this error, and how it's shared among the steps is unknown.", "That check is of clean faces. Among spectators only two values were checked, water's binding among O on Ru and CO's barrier to burning among O on Rh (with 0.44 of a layer, against the measured 0.5), and the mean absolute error was 0.18 eV (20% of the mean size) in rev-vdW-DF2, 0.33 (37%) in r²SCAN+rVV10, 0.18 (21%) in optB88-vdW and 0.27 (30%) in RPBE. These are too few for a pass.", "A lower arrangement may exist. A fragment that is no step's reactant has seldom had such a start.", "Of 161 random states and tops on covered faces, a search twice as long from another seed found one lower by over 0.1 eV for 29 (18%), by 1.12 eV at most, and only a higher one for 25. It found one for 1 of the 2 that had none.", "In 14 random cases with no spin in the narrower cells, VASP's r²SCAN+rVV10 gave the saddles' heights over their two ends within 0.008 eV of this program's on average (1.0% of their mean size), and 0.04 eV at worst."], "search": "The learned potential PET-MAD relaxed 56 starts, and then 32 changes to the lowest. The starts brought the free molecule down onto the layer or into a hole in it, or took its poses from the clean face, so a lower form may lie behind a barrier. Some were set aside, as it broke up (1 start); two spectators came within bonding distance (1 start). Another learned potential relaxed the lowest again. DFT relaxed 6 of the proposed structures.", "reaction": "RhCl(CO)2(g) → RhCl(CO)2*", "its_energy_eV": {"covered": {"rev-vdW-DF2": -2.34, "r²SCAN+rVV10": -2.84, "optB88-vdW": -2.25, "RPBE": 0.03, "range": "2.87 eV, 154% of their mean size (0.59 eV without RPBE)", "signs": "too near zero to tell"}, "clean": {"rev-vdW-DF2": -3.58, "r²SCAN+rVV10": -4.14, "optB88-vdW": -3.53, "RPBE": -1.92}}, "rise_from_the_clean_face_eV": {"rev-vdW-DF2": 1.24, "r²SCAN+rVV10": 1.3, "optB88-vdW": 1.29, "RPBE": 1.96, "range": "0.72 eV, 50% of their mean size (0.06 eV without RPBE)", "signs": "agree"}, "entrance": "PET-MAD pressed the molecule through the layer onto the slab and lifted it off in several ways, and DFT relaxed only the highest point of the lowest one or two, with the height of its centre held and springs that keep its bonds from stretching far, which can raise it. A point whose layer then moved by over 0.8 Å is passed over, so the easiest way in may be lower. It lay 5.7 Å from the slab, and at -0.15 eV against the free molecule in rev-vdW-DF2. So no clear barrier over the gas was seen, but the potential may hide one further in. The layer moved by up to 0.4 Å in that relaxation, so a point further in may lie higher.", "in_rev-vdW-DF2": {"bonded": "Rh to 3 Rh; C to 1 Rh; Cl to 2 Rh", "bonded_on_the_clean_face": "Rh to 3 Rh; C to 1 Rh (×2); Cl to 2 Rh", "bonds_to_the_slab_Å": {"Rh1–Rh(s)": [2.6, 2.71, 2.76], "C4–Rh(s)": [1.97], "Cl6–Rh(s)": [2.46, 2.49]}, "own_bonds_Å": {"Rh1–C2": 1.88, "C2–O3": 1.16, "Rh1–C4": 1.97, "C4–O5": 1.19, "Rh1–Cl6": 2.56}, "bader_charge_e": -0.55, "bader_charges_e": {"Rh1": 0.35, "C2": 0.95, "O3": -1.11, "C4": 0.81, "O5": -1.12, "Cl6": -0.42}, "work_function_eV": {"the_layer_alone": 4.33, "with_it": 4.78}, "wavenumbers_cm-1": "66 87 100 107 112 135 145 181 198 263 394 407 427 453 467 540 1734 1968", "to_the_nearest_spectators_Å": ["Rh1–H(l) 2.11", "Cl6–H(l) 2.63", "Cl6–H(l) 2.69"], "structure_Å": "Rh1 0.00 0.00 2.03; C2 0.41 -0.83 3.67; O3 0.76 -1.28 4.68; C4 1.85 0.70 1.99; O5 2.60 0.99 2.86; Cl6 -2.55 -0.21 1.88; Rh(s) -0.96 0.82 -0.24; Rh(s) 0.32 -1.57 -0.16; Rh(s) 1.73 0.76 0.03; Rh(s) -3.64 0.75 -0.15; Rh(s) -2.35 -1.60 -0.14; H(l) -0.46 1.77 3.08; H(l) -3.75 1.95 2.79; H(l) -4.90 -0.53 3.15"}, "run_times": ["a search for a fragment's layers with the learned potential PET-MAD (141 atoms): 3,380 s on 16 vCPUs (AMD EPYC).", "anneals by molecular dynamics, and relaxations with a learned potential, and not DFT (99 atoms): 88 s on one shared H100.", "relaxations with a learned potential, and not DFT, 2 runs (99 to 105 atoms): 1 to 2 s each on one shared H100.", "rev-vdW-DF2 relaxation of a slab in our DFT code, 11 runs (99 to 105 atoms): 61 to 880 s each on 16 vCPUs (AMD EPYC, Intel Xeon).", "rev-vdW-DF2 single point on a slab in our DFT code, with a search for lower electronic states, 6 runs (99 to 105 atoms): 55 to 780 s each on 16 vCPUs (AMD EPYC, Intel Xeon).", "a search for a fragment's poses with the learned potential PET-MAD (70 atoms): 605 s on 16 vCPUs (AMD EPYC).", "a search for a fragment's poses among spectators with the learned potential PET-MAD (105 atoms): 1,641 s on 16 vCPUs (Intel Xeon).", "r²SCAN+rVV10 single point on a slab in our DFT code, with a search for lower electronic states, 3 runs (99 to 105 atoms): 501 to 552 s each on 16 vCPUs (AMD EPYC, Intel Xeon).", "optB88-vdW single point on a slab in our DFT code, with a search for lower electronic states, 3 runs (99 to 105 atoms): 66 to 290 s each on 16 vCPUs (AMD EPYC, Intel Xeon).", "RPBE single point on a slab in our DFT code, with a search for lower electronic states, 3 runs (99 to 105 atoms): 80 to 149 s each on 16 vCPUs (AMD EPYC, Intel Xeon).", "rev-vdW-DF2 force constants of an adsorbate by finite differences in our DFT code (105 atoms): 1,383 s on 16 vCPUs (AMD EPYC).", "rev-vdW-DF2 relaxation with a molecule's height held in our DFT code, with the learned potential PET-MAD choosing the steps, 2 runs (105 atoms): 354 to 757 s each on 16 vCPUs (AMD EPYC, Intel Xeon)."]}